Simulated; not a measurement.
{"film": "amorphous In–Zn oxide (In:Zn = 2:1)", "defect": "an oxygen vacancy", "method": "Plane-wave PAW DFT in VASP 6.6.1, with the potentials In_d, Ga_d_GW, Zn, O and H, at 450 eV, in a periodic amorphous cell of about 72 metal atoms, made self-consistent at the one k-point (¼, ¼, ¼). Each run begins with a rough one in PBEsol, which in a charged cell gives a BRMIX warning, as it starts from neutral atoms. Every run is a single point at a structure that r²SCAN relaxed in our DFT code, in a cell that a learned potential had quenched. A defect's structure is a minimum from a search about one site. It needn't be the lowest there, nor its charge the stable one. The cell has one defect for about 100 O, and a uniform background cancels any charge. Its O are matched to the perfect film's by the least movement, which also names any vacant site, and a distance from the defect is from the nearest of that site and its H. The O K edge is the absorption of X-rays by one O's 1s electron, in the dipole approximation, as the mean of three polarisations. The cell is made self-consistent, without spin, with a whole 1s electron or half of one taken from that O and from the cell, in the meta-GGA r²SCAN or LAK. With that density held, the empty levels are found at four special k-points. A line's energy is its level, plus the cost in total energy of the whole hole in the same functional, plus one constant for each method, which puts crystalline ZnO's highest peak at 537.6 eV, the median of seven published spectra, which span 1.1 eV. Lines are Gaussians, 1 eV wide at half height, and there are no vibrations or excitations of a second electron. Everything is for 528 to 548 eV. The edge is where the cross-section first reaches 0.25 Mb, the mean energy is weighted by it, and a peak is a maximum that stands out by 3% of the highest. An initial-state shift is the depth of r²SCAN's 1s level with no hole, less the mean in the perfect cell. For that, the levels of the half of the atoms that lie furthest from the defect are aligned with the perfect cell's. The O is the hydroxyl's, or at a vacancy the one within 4 Å whose level the vacancy changes most, up or down. It's compared with the O at the same site of the perfect film. A film's spectrum would be the mean over all its O. The initial-state shifts aren't corrected for the charged defect's periodic images or background. In, Ga and Zn count as bonded to O within 2.65, 2.35 and 2.5 Å, and to H within 2.45, 2.2 and 2.25, and H to O within 1.3.", "film's_making": "The film is modelled by 8 cubic, periodic and stoichiometric cells of 168 atoms, with no surface and no hydrogen of their own. A learned potential cooled each from a melt, at 30 K/ps from 1,900 to 700 K, at no pressure. Most compositions were cooled more slowly, but those like this one then tend to crystallise. r²SCAN relaxed the cells to zero pressure, though a cube keeps a shear stress of about 1 GPa, and aged them: it put a vacancy (neutral, and +2) or a proton at each O, or a hydride beside each metal atom, relaxed, undid that and relaxed again, and kept any form that was over 0.04 eV lower with no O–O or metal–metal bond. A wider search can still find lower ones. A sputtered or ALD film isn't made so, and its structure may differ.", "known_errors": "At three sites in r²SCAN with a whole hole, a 3×3×3 mesh in place of the four k-points changed the cross-section by 1% on average, and moved the edge and peaks by at most 0.1 eV, though a faint peak can come or go. No larger cell was tried, and no second code has repeated a spectrum.", "lab_check": "Six measured peaks of crystalline β-Ga₂O₃, In₂O₃ and Mg(OH)₂ were compared with our nearest ones. On the scale that we had fixed beforehand, from the highest peaks of ZnO and MgO, r²SCAN's with a whole hole were 1.0 eV off on average, or 30% of the peaks' spacing, which misses our bar of 15%. That matched different peaks of MgO, so after seeing the spectra we set the scale here on ZnO alone. On it the miss is 0.5 eV (15%) with a whole hole in either functional, which is no fresh test. Half a hole does as well on the oxides, but gives no separate first peak in the hydroxide. The heights weren't checked, and we found no measured spectrum of a film like these or of a defect.", "series": "O K edges: oxygen vacancies in amorphous In–Zn oxide (In:Zn = 2:1)", "cell": {"name": "cell 6, site 158", "atoms_with_no_defect": "In48 Zn24 O96", "side_Å": 13.01, "film's_density_g/cm³": 6.48}, "charge": "+2", "metals_about_the_vacant_site_in_the_perfect_film": "In3", "atoms_within_4_Å_of_the_defect_or_described_below,_by_their_numbers_in_this_cell,_xyz_in_Å": "the vacant site: 0.00 0.00 0.00; O 139: -1.29 -0.56 1.23; In 3: 0.50 0.45 1.99; O 137: 2.12 -0.15 0.88; In 1: -2.07 -1.33 -0.57; In 11: 2.62 0.12 -1.09; O 150: -0.87 2.10 1.86; Zn 55: -0.27 -0.69 -2.93; O 131: -0.65 -2.52 -1.56; O 94: 1.24 0.61 -2.71; O 134: -2.05 -0.03 -2.29; Zn 51: 1.05 -3.02 -0.67; O 143: 0.74 -3.10 1.24; In 15: -2.69 0.91 1.91; O 147: 2.41 -1.92 -1.55; O 78: -0.72 3.12 -1.38; Zn 54: -1.54 3.24 0.31; O 152: 1.28 -0.89 3.37; O 111: 2.86 2.22 -1.06; In 14: 2.60 -1.99 1.92; In 22: 1.24 3.04 -2.21", "about_this_form": ["A wider search in r²SCAN has since found a lower form at this site and charge.", "The film doesn't go back once this defect is undone, so its changes include a lasting rearrangement."], "O": "atom 78", "is": "the most changed O within 4 Å", "neighbours_(and_how_many_O_each_metal_has)": "Zn at 1.88 Å (4 O), In at 2.09 Å (5 O), In at 2.13 Å (6 O)", "from_the_defect_Å": 3.49, "in_the_perfect_film": "Zn at 1.97 Å (4 O), Zn at 2.08 Å (4 O), In at 2.12 Å (5 O), In at 2.23 Å (6 O)", "moved_from_there_Å": 0.45, "initial-state_shift_in_r²SCAN_eV": -0.26, "of_which_the_change_from_the_perfect_film_eV": -0.49, "absorption_in_the_perfect_film": {"cross-section_in_Mb_at_every_0.5_eV_from_528_eV": {"r²SCAN, whole hole": "0.00 0.00 0.00 0.00 0.00 0.02 0.07 0.18 0.39 0.63 0.84 0.98 1.03 0.97 0.81 0.71 0.76 0.82 0.77 0.66 0.56 0.51 0.49 0.49 0.46 0.45 0.43 0.43 0.42 0.39 0.35 0.30 0.30 0.33 0.38 0.42 0.49 0.49 0.42 0.40 0.43", "r²SCAN, half a hole": "0.00 0.00 0.00 0.00 0.02 0.06 0.13 0.25 0.41 0.58 0.76 0.94 1.06 1.05 0.95 0.87 0.95 1.01 0.95 0.86 0.74 0.65 0.61 0.59 0.58 0.56 0.54 0.54 0.52 0.47 0.39 0.36 0.36 0.39 0.43 0.51 0.55 0.49 0.45 0.44 0.48", "LAK, whole hole": "0.00 0.00 0.00 0.00 0.00 0.02 0.08 0.21 0.43 0.67 0.87 1.00 1.02 0.92 0.77 0.70 0.75 0.78 0.70 0.59 0.52 0.47 0.46 0.46 0.44 0.42 0.41 0.42 0.41 0.38 0.34 0.30 0.30 0.33 0.37 0.43 0.49 0.48 0.42 0.40 0.43"}, "peaks_in_eV_(and_Mb)": {"r²SCAN, whole hole": "534.0 (1.03), 536.5 (0.82), 546.2 (0.50)", "r²SCAN, half a hole": "534.2 (1.07), 536.4 (1.01), 545.9 (0.55)", "LAK, whole hole": "533.8 (1.03), 536.3 (0.78), 546.2 (0.50)"}, "edge_eV": {"r²SCAN, whole hole": 531.69, "r²SCAN, half a hole": 531.49, "LAK, whole hole": 531.61}, "mean_energy_eV": {"r²SCAN, whole hole": 538.5, "r²SCAN, half a hole": 538.57, "LAK, whole hole": 538.45}}, "absorption_with_the_defect": {"cross-section_in_Mb_at_every_0.5_eV_from_528_eV": {"r²SCAN, whole hole": "0.00 0.00 0.00 0.00 0.02 0.07 0.17 0.35 0.58 0.75 0.83 0.84 0.80 0.74 0.73 0.71 0.71 0.79 0.74 0.63 0.57 0.51 0.43 0.39 0.42 0.45 0.45 0.43 0.39 0.34 0.30 0.30 0.32 0.37 0.44 0.48 0.46 0.43 0.39 0.35 0.36", "r²SCAN, half a hole": "0.00 0.00 0.00 0.02 0.06 0.13 0.24 0.38 0.52 0.68 0.82 0.87 0.84 0.86 0.86 0.81 0.90 0.95 0.89 0.84 0.77 0.62 0.53 0.52 0.55 0.55 0.55 0.53 0.46 0.39 0.36 0.36 0.37 0.42 0.51 0.52 0.51 0.47 0.40 0.38 0.40", "LAK, whole hole": "0.00 0.00 0.00 0.00 0.02 0.08 0.19 0.38 0.61 0.76 0.85 0.86 0.79 0.74 0.73 0.71 0.72 0.76 0.67 0.58 0.53 0.46 0.39 0.37 0.39 0.43 0.44 0.42 0.37 0.32 0.29 0.29 0.33 0.38 0.44 0.47 0.45 0.41 0.37 0.34 0.36"}, "peaks_in_eV_(and_Mb)": {"r²SCAN, whole hole": "533.3 (0.85), 536.6 (0.79), 540.7 (0.46), 545.5 (0.48)", "r²SCAN, half a hole": "534.7 (0.88), 536.4 (0.95), 540.3 (0.56), 545.3 (0.52)", "LAK, whole hole": "533.2 (0.87), 536.4 (0.76), 540.9 (0.44), 545.5 (0.47)"}, "edge_eV": {"r²SCAN, whole hole": 531.26, "r²SCAN, half a hole": 531.05, "LAK, whole hole": 531.19}, "mean_energy_eV": {"r²SCAN, whole hole": 538.35, "r²SCAN, half a hole": 538.41, "LAK, whole hole": 538.26}}, "change_from_the_perfect_film_eV": {"edge": {"r²SCAN, whole hole": -0.43, "r²SCAN, half a hole": -0.44, "LAK, whole hole": -0.42}, "mean energy": {"r²SCAN, whole hole": -0.14, "r²SCAN, half a hole": -0.16, "LAK, whole hole": -0.19}}, "run_times": ["r²SCAN ground state, with core levels and field gradients, in VASP, 2 runs (167 to 168 atoms): 520 to 589 s each on 16 vCPUs (AMD EPYC, Intel Xeon).", "r²SCAN single point with a core hole, and its absorption at that density, in VASP, 2 runs (167 to 168 atoms): 2,356 to 2,819 s each on 16 vCPUs (AMD EPYC).", "r²SCAN single point with half a core hole, and its absorption at that density, in VASP, 2 runs (167 to 168 atoms): 2,317 to 3,052 s each on 16 vCPUs (AMD EPYC, Intel Xeon).", "LAK single point with a core hole, and its absorption at that density, in VASP, 2 runs (167 to 168 atoms): 1,486 to 1,707 s each on 16 vCPUs (Intel Xeon).", "LAK ground state, with core levels and field gradients, in VASP, 2 runs (167 to 168 atoms): 601 to 744 s each on 16 vCPUs (Intel Xeon)."]}